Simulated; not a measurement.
{"formula": "CsAuCl4", "space_group": "C2/c", "property": "surface energy and band edges", "of": {"face": "(1 0 -1)", "termination": "Cl, with Cl at 0.41 Å and CsAu at 1.37 Å beneath it as cut"}, "method": {"name": "r²SCAN+rVV10 on a slab, with HSE06 for the band edges that are marked so", "program": "dft", "known_error": "In our tests on ten faces, ionisation energies were on average 0.4 eV off in HSE06 and 0.8 in r²SCAN, and up to 1.1 and 1.7 too low (MgO), and seven faces' affinities 0.3 and 0.4 eV off on average, and up to 0.9 and 1.2; the surface energy is untested."}, "notes": ["The cut breaks 9.4 Cs–Cl (3.50 to 3.67 Å) bonds per nm², for the two new faces together.", "The slab is bare and stoichiometric. A learned potential (PET-OMat) chose its cut and starting positions, from which r²SCAN+rVV10 relaxed it, with its middle held. A reconstruction may have been missed.", "The values leave out spin–orbit coupling.", "The remaining notes are on the crystal's structure and ground state.", "In our tests on compounds of Rh, Ir, Pd, Pt or Au with oxygen or a halogen, the gap in r²SCAN+rVV10 was typically 30 to 50% narrower than HSE06's, which may itself be too wide."], "caution": "The crystal's structure or ground state is in some doubt; see the notes after the results.", "values": {"surface_energy_J_per_m2": 0.17, "ionisation_energy_eV": 7.37, "electron_affinity_eV": 5.36, "ionisation_energy_hse06_eV": 8.02, "electron_affinity_hse06_eV": 5.0, "gap_at_face_eV": 2.0, "tensile_surface_stress_averaged_over_directions_N_per_m": 0.2, "outer_atoms_move_out_from_slab_middle_A": {"Cl": 0.0}}, "structure": {"cell": {"a": 13.476, "b": 6.176, "c": 9.123, "beta": 107.97}, "sites": [["Cs", "4e", 0, 0.158, 0.25], ["Au", "4c", 0.25, 0.25, 0], ["Cl", "8f", 0.0782, 0.3471, 0.9414], ["Cl", "8f", 0.2172, 0.0507, 0.6283]], "relaxed_in": "r²SCAN+rVV10", "starting_structure": "a calculated one from the Materials Project", "slab": {"atoms": 60, "thickness_A": 21.3, "surface_cell": {"a": 6.18, "b": 13.75, "gamma": 90.0}}}, "ground_state": {"method": "r²SCAN+rVV10", "program": "dft", "energy_above_hull_meV_per_atom": 0, "magnetic_order": "none"}, "notes_on_the_results": {"notes": ["The remaining notes are on the crystal's structure and ground state.", "Learned potentials relaxed some other structures of this formula and put them higher, and DFT didn't calculate them, so one may still be lower."]}, "run_times": {"this_property": ["The learned potential PET-OMat, first guess at the structure, which DFT may not use (12 atoms): 13 s on 4 vCPUs (AMD EPYC).", "The learned potential PET-OMat, screening and relaxations of candidate slabs, 3 runs (at most 128 atoms): from 88 s (1 face) to 9.8 min (14 faces) on 16 vCPUs (AMD EPYC), summing to 13 min.", "r²SCAN+rVV10 relaxation in a fixed cell, 8 runs (6 k-points, cell with vacuum): from 32 s (36 atoms, 5 steps) to 3.9 min (72 atoms, 17 steps) on 16 vCPUs (AMD EPYC), summing to 10 min.", "r²SCAN+rVV10 single point, 14 runs: from 6 s (24 atoms, 18 k-points) to 57 s (72 atoms, 8 k-points, cell with vacuum) on 16 vCPUs (AMD EPYC), summing to 6.6 min.", "r²SCAN+rVV10 single point, 3 runs: from 13 s (12 atoms, 48 k-points) to 36 s (36 atoms, 2 k-points, cell with vacuum) on 4 vCPUs (Intel Xeon), summing to 71 s.", "r²SCAN+rVV10 single point with band energies, 4 runs (cell with vacuum): from 62 s (60 atoms, 8 k-points, bands at 14 k-points) to 2.1 min (72 atoms, 6 k-points, bands at 17 k-points) on 16 vCPUs (AMD EPYC), summing to 6.1 min.", "r²SCAN+rVV10 single point with band energies (12 atoms, 30 k-points, bands at 1 k-point): 12 s on 4 vCPUs (Intel Xeon).", "HSE06 single point with band energies (12 atoms, 30 k-points, bands at 3 k-points): 19 s on 16 vCPUs (AMD EPYC).", "HSE06 single point, 4 runs (cell with vacuum): from 34 s (36 atoms, 2 k-points) to 1.8 min (48 atoms, 4 k-points) on 16 vCPUs (AMD EPYC), summing to 4.8 min.", "Together these used 11 vCPU-hours.", "These runs were for 4 cuts of its faces together."]}}